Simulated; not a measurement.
{"formula": "Ho7PtI12", "space_group": "R-3", "property": "surface energy and band edges", "of": {"face": "(1 1 -2 0)", "termination": "I, with I at 1.19 Å beneath it as cut"}, "method": {"name": "r²SCAN+rVV10 on a slab, with HSE06 for the band edges that are marked so", "program": "our DFT code", "known_error": "Magnets with a gap are untested, and on ten faces of other crystals ionisation energies were on average 0.8 eV too low in r²SCAN and 0.4 eV off in HSE06, and up to 1.7 and 1.1 too low."}, "notes": ["The slab was started in the crystal's magnetic order, and no other was tried at the face.", "The cut isn't flat, but goes round some atoms.", "The cut breaks 4.3 Ho–I (3.24 Å) bonds per nm², for the two new faces together.", "The slab's atoms weren't shaken in DFT, so any distortion that orders the orbitals at the face may have been missed. In our tests with a U on six faces whose ions have a choice of orbitals, shaking lowered two surface energies, by 12 and 23%.", "The band edges leave out the 4f levels of Ho, which may really lie in the gap and set the ionisation energy or the affinity.", "The slab is bare and stoichiometric. A learned potential (PET-OMat) chose its cut and starting positions, from which r²SCAN+rVV10 relaxed it, with its middle held. A reconstruction may have been missed.", "The values leave out spin–orbit coupling.", "The remaining notes are on the crystal's structure and ground state.", "Ho is calculated as trivalent, with its 4f electrons held in the core, so their moment and levels are left out. Its PAW file is pslibrary's, regenerated with an added f projector that was set by agreement with VASP.", "The ground state's values with spin–orbit coupling are our DFT code's without it, plus the changes that VASP finds in r²SCAN, since our DFT code can't add it with our PAW files that hold 4f electrons in the core.", "r²SCAN+rVV10 can choose the wrong magnetic order, or give one to a crystal that really has none."], "caution": "The crystal's structure or ground state is in some doubt; see the notes after the results.", "values": {"surface_energy_J_per_m2": 0.26, "ionisation_energy_eV": 3.72, "electron_affinity_eV": 3.51, "ionisation_energy_hse06_eV": 3.81, "electron_affinity_hse06_eV": 3.33, "gap_at_face_eV": 0.21, "tensile_surface_stress_averaged_over_directions_N_per_m": 0.0, "outer_atoms_move_out_from_slab_middle_A": {"I": -0.06}}, "structure": {"cell": {"a": 15.391, "c": 10.447}, "sites": [["Ho", "3a", 0, 0, 0], ["Ho", "18f", 0.0446, 0.1593, 0.3516], ["Pt", "3b", 0, 0, 0.5], ["I", "18f", 0.0184, 0.5865, 0.161], ["I", "18f", 0.0524, 0.1858, 0.8417]], "relaxed_in": "r²SCAN+rVV10", "starting_structure": "a calculated one from the Materials Project", "slab": {"atoms": 80, "thickness_A": 30.8, "surface_cell": {"a": 9.54, "b": 10.45, "gamma": 68.6}}}, "ground_state": {"method": "r²SCAN+rVV10", "program": "our DFT code", "energy_above_hull_meV_per_atom": 7, "magnetic_order_without_4f_moments": "antiferromagnetic"}, "notes_on_the_results": {"notes": ["The remaining notes are on the crystal's structure and ground state.", "The spins lie 9.5 Å or more apart and hardly couple, so they would be paramagnetic at all but the lowest temperatures.", "The ground state's band edges weren't searched for again with spin–orbit coupling, so its gap with that may be too wide.", "In r²SCAN+rVV10, a gap as narrow as this crystal's is often half the real one, or less."]}, "run_times": {"this_property": ["The learned potential PET-OMat, first guess at the structure, which DFT may not use (40 atoms): 8 s on 4 vCPUs (Intel Xeon).", "The learned potential PET-OMat, screening and relaxations of candidate slabs, 4 runs: from 95 s (at most 96 atoms, 1 face) to 6.8 min (at most 133 atoms, 7 faces) on 16 vCPUs, summing to 14 min.", "Our DFT code, r²SCAN+rVV10 relaxation in a fixed cell, 2 runs (spin-polarised, cell with vacuum, 6 steps): 3.9 min (80 atoms, 3 k-points) and 13 min (40 atoms, 9 k-points) on 16 vCPUs.", "Our DFT code, r²SCAN+rVV10 relaxation in a fixed cell, 4 runs (spin-polarised, cell with vacuum): from 2.8 min (80 atoms, 9 k-points, 4 steps) to 8.7 min (120 atoms, 6 k-points, 5 steps) on 32 vCPUs (AMD EPYC), summing to 25 min.", "Our DFT code, r²SCAN+rVV10 single point, 10 runs (spin-polarised): from 28 s (40 atoms, 24 k-points) to 21 min (40 atoms, 198 k-points) on 16 vCPUs, summing to 48 min.", "Our DFT code, r²SCAN+rVV10 single point, 4 runs (120 atoms, spin-polarised, cell with vacuum): from 5.1 min (6 k-points) to 62 min (18 k-points) on 32 vCPUs, summing to 82 min.", "Our DFT code, r²SCAN+rVV10 single point with band energies, 3 runs (spin-polarised): from 26 s (40 atoms, 18 k-points, bands at 1 k-point) to 11 min (80 atoms, 9 k-points, bands at 14 k-points, cell with vacuum) on 16 vCPUs, summing to 12 min.", "Our DFT code, r²SCAN+rVV10 single point with band energies, 2 runs (120 atoms, 6 k-points, spin-polarised, cell with vacuum): 8.6 min (bands at 10 k-points) and 9.6 min (bands at 14 k-points) on 32 vCPUs (AMD EPYC).", "Our DFT code, HSE06 single point with band energies, 2 runs (40 atoms, 4 k-points, spin-polarised): 1.7 h (bands at 3 k-points) and 3.8 h (bands at 8 k-points) on 32 vCPUs (AMD EPYC).", "Our DFT code, PBEsol+U single point (40 atoms, 4 k-points, spin-polarised): 32 s on 16 vCPUs (AMD EPYC).", "Our DFT code, HSE06 single point, 2 runs (40 atoms, 4 k-points, spin-polarised): 19 min and 43 min (cell with vacuum) on 32 vCPUs (AMD EPYC).", "Our DFT code, HSE06 single point, out of memory, 2 runs (80 atoms, spin-polarised, cell with vacuum): 17 s (4 k-points) and 18 s (2 k-points) on 16 vCPUs.", "Together these used 303 vCPU-hours.", "These runs were for 4 cuts of its faces together."]}}